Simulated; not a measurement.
{"formula": "Tb3InS6", "space_group": "Pnnm", "property": "electric field gradients and quadrupole couplings", "method": {"name": "r²SCAN", "program": "our DFT code", "known_error": "In our tests on 74 crystals, 83 quadrupole couplings of various elements lay typically 10% from the measured ones, and within 25% four times in five, though small ones can be far off."}, "notes": ["The gradients are for atoms at rest. Vzz is the tensor's principal value of largest size. A coupling is the size of eQVzz/h, for the isotope's tabulated quadrupole moment Q (Stone, IAEA, INDC(NDS)-0833, 2021). A site's number counts its element's sites in the structure's order.", "Spin–orbit coupling is left out, which can move the gradients at and beside In. In our tests it moved some heavy elements' by next to nothing, and Bi's in Bi₂Se₃ by over half.", "Any hyperfine field from the 4f moments of Tb is left out.", "The remaining notes are on the crystal's structure and ground state.", "Tb is calculated as trivalent, with its 4f electrons held in the core, so their moment and levels are left out. Its PAW file is pslibrary's, regenerated with an added f projector that was set by agreement with VASP.", "The gap in r²SCAN is typically 20 to 30% too narrow, by our tests."], "structure": {"cell": {"a": 13.525, "b": 16.493, "c": 3.856}, "sites": [["Tb", "4g", 0.2489, 0.1068, 0], ["Tb", "4g", 0.3106, 0.8539, 0], ["Tb", "4g", 0.4606, 0.2759, 0], ["In", "2a", 0, 0, 0], ["In", "2c", 0, 0.5, 0], ["S", "4g", 0.1122, 0.2536, 0], ["S", "4g", 0.1118, 0.8829, 0], ["S", "4g", 0.182, 0.7132, 0], ["S", "4g", 0.1917, 0.4796, 0], ["S", "4g", 0.4041, 0.5859, 0], ["S", "4g", 0.4798, 0.1046, 0]], "relaxed_in": "r²SCAN", "starting_structure": "a calculated one from the Materials Project"}, "values": {"sites": {"Tb1": {"Vzz_1e21_V_per_m2": null}, "Tb2": {"Vzz_1e21_V_per_m2": null}, "Tb3": {"Vzz_1e21_V_per_m2": null}, "In1": {"Vzz_1e21_V_per_m2": -17.7, "asymmetry": 0.01, "Vzz_axis": "towards a neighbouring S", "isotope": "115In", "quadrupole_coupling_size_MHz": 330, "highest_NQR_line_MHz": 55.0}, "In2": {"Vzz_1e21_V_per_m2": -1.3, "asymmetry": 0.74, "Vzz_axis": "along c", "isotope": "115In", "quadrupole_coupling_size_MHz": 24.2, "highest_NQR_line_MHz": 3.85}, "S1": {"Vzz_1e21_V_per_m2": -2.4, "asymmetry": 0.26, "isotope": "33S", "quadrupole_coupling_size_MHz": 4.03, "highest_NQR_line_MHz": 2.04}, "S2": {"Vzz_1e21_V_per_m2": 6.31, "asymmetry": 0.11, "isotope": "33S", "quadrupole_coupling_size_MHz": 10.6, "highest_NQR_line_MHz": 5.3}, "S3": {"Vzz_1e21_V_per_m2": -2.18, "asymmetry": 0.59, "isotope": "33S", "quadrupole_coupling_size_MHz": 3.66, "highest_NQR_line_MHz": 1.93}, "S4": {"Vzz_1e21_V_per_m2": 0.72, "asymmetry": 0.59, "isotope": "33S", "quadrupole_coupling_size_MHz": 1.2, "highest_NQR_line_MHz": 0.635}, "S5": {"Vzz_1e21_V_per_m2": -4.65, "asymmetry": 0.43, "isotope": "33S", "quadrupole_coupling_size_MHz": 7.81, "highest_NQR_line_MHz": 4.02}, "S6": {"Vzz_1e21_V_per_m2": -2.52, "asymmetry": 0.52, "isotope": "33S", "quadrupole_coupling_size_MHz": 4.22, "highest_NQR_line_MHz": 2.2}}}, "ground_state": {"method": "r²SCAN", "program": "our DFT code", "energy_above_hull_meV_per_atom": 0, "magnetic_order_without_4f_moments": "none"}, "notes_on_the_results": {"notes": ["In 10²¹ V/m², Vzz comes out as −8.81 (asymmetry 0.54) at Tb1, −8.37 (asymmetry 0.27) at Tb2 and +6.91 (asymmetry 0.64) at Tb3. That isn't given as a value, since the 4f electrons are frozen as a round shell, which leaves out their own gradient.", "By Löwdin's projections, In1's p orbital along the axis of Vzz holds 0.58 electrons, and the two across it 0.50 each on average; In2's p orbital along the axis of Vzz holds 0.53 electrons, and the two across it 0.54 each on average. These counts move charge from anions to cations, so they compare only between sites with like neighbours, and to about 0.03 electron. In our tests an imbalance of under 0.2 electron followed the gradient poorly.", "The remaining notes are on the crystal's structure and ground state.", "The crystal's relaxation began in space group P2_12_12 with 40 atoms in the primitive cell, and ended within 0.03 Å of the higher symmetry of space group Pnnm."]}, "run_times": {"this_property": ["Our DFT code, r²SCAN single point with electric field gradients (40 atoms, 60 k-points): 28 s on 16 vCPUs (AMD EPYC).", "Our DFT code, r²SCAN single point (40 atoms, 60 k-points): 77 s on 16 vCPUs (Intel Xeon).", "Together these used 28 vCPU-minutes."]}}